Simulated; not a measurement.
{"formula": "AgZnAl14", "space_group": "Amm2", "property": "relaxed structure and formation energy", "method": {"name": "r²SCAN", "program": "dft", "known_error": "On alloys and other crystals with few anions or none in our tests, it missed measured formation enthalpies by 0.05 eV per atom and volumes by 1.5% on average. Its competing phases and elements may have used any of our builds. Put on one zero, their energies agreed within 0.13 meV per atom in nine of ten, but about one magnetic run in fifty ended in another state."}, "notes": ["A learned potential took the relaxation's first steps, and DFT finished it. No distortion of lower symmetry was looked for, except any that an order of spins or orbitals brings, so the crystal may be unstable against one.", "The hull is built from a list of measured and predicted phases of these elements, in the same method. Most of those were relaxed by a learned potential and then loosely by DFT, which in a few left the potential's cell as it was.", "In our tests the cohesive energies of 22 transition metals missed by 0.4 eV per atom on average, and a compound carries its elements' errors in proportion.", "The states at the Fermi level are averaged over about 0.1 eV.", "A label such as Al1 counts that element's sites, in the structure's order.", "The formation energy is relative to fcc Ag, hcp Zn and fcc Al.", "Our list of phases has no other structure of this formula, so none was compared."], "structure": {"cell": {"a": 9.277, "b": 5.667, "c": 9.733}, "sites": [["Ag", "2a", 0, 0, 0], ["Zn", "2a", 0, 0, 0.4997], ["Al", "2b", 0.5, 0, 0.1654], ["Al", "2b", 0.5, 0, 0.6656], ["Al", "4c", 0.2497, 0, 0.3331], ["Al", "4c", 0.2505, 0, 0.8318], ["Al", "4d", 0, 0.2491, 0.2511], ["Al", "4e", 0.5, 0.2503, 0.4163], ["Al", "8f", 0.2487, 0.2479, 0.5835]], "relaxed_in": "r²SCAN", "before_relaxation": {"source": "a calculated one from the Alexandria database", "space_group": "Amm2", "cell": {"a": 9.456, "b": 5.718, "c": 9.839}, "sites": [["Ag", "2a", 0, 0, 0], ["Zn", "2a", 0, 0, 0.4991], ["Al", "2b", 0.5, 0, 0.1671], ["Al", "2b", 0.5, 0, 0.6666], ["Al", "4c", 0.2495, 0, 0.3324], ["Al", "4c", 0.2496, 0, 0.8306], ["Al", "4d", 0, 0.2483, 0.2513], ["Al", "4e", 0.5, 0.2494, 0.4158], ["Al", "8f", 0.2483, 0.2474, 0.584]]}}, "values": {"formation_energy_eV_per_atom": 0.029, "energy_above_hull_meV_per_atom": 36, "cohesive_energy_eV_per_atom": 3.39, "band_gap_eV": 0.0, "states_at_fermi_level_per_eV_per_atom": 0.36, "unenhanced_sommerfeld_coefficient_mJ_per_K2_per_mol_of_atoms": 0.84, "density_g_per_cm3": 3.58, "volume_Å3_per_atom": 15.99, "magnetic_order": "none", "dimensions_of_bonding": 3, "is_polar": true, "nearest_neighbours_Å": {"Al–Al": 2.8, "Zn–Al": 2.8, "Ag–Al": 2.81}, "neighbours": {"Ag": "10 Al at 2.81 to 2.84 Å and 2 Zn at 2.83 Å [anticuboctahedron]", "Zn": "10 Al (2 at 2.80, 4 at 2.82 and 4 at 2.83 Å) and 2 Ag at 2.83 Å [anticuboctahedron]", "Al1, Al2 and Al6": "12 Al at 2.81 to 2.85 Å [anticuboctahedron]", "Al3": "11 Al at 2.81 to 2.84 Å and 1 Zn at 2.83 Å [cuboctahedron]", "Al4": "11 Al at 2.80 to 2.84 Å and 1 Ag at 2.84 Å [cuboctahedron]", "Al5": "2 Zn at 2.80 and 2.83 Å, 2 Ag at 2.81 and 2.82 Å and 8 Al (1 at 2.82, 4 at 2.83 and 3 at 2.84 Å) [anticuboctahedron]", "Al7": "10 Al at 2.80 to 2.86 Å, 1 Zn at 2.82 Å and 1 Ag at 2.83 Å [cuboctahedron]"}, "lowest_mixture_of_other_formulas": [{"formula": "Al", "share_of_atoms": 0.844}, {"formula": "AgZn2", "space_group": "Fd-3m", "share_of_atoms": 0.094, "formation_energy_eV_per_atom": -0.048, "structure_is_by_analogy": true}, {"formula": "AgAl", "space_group": "Pmmn", "share_of_atoms": 0.062, "formation_energy_eV_per_atom": -0.043, "structure_is_from": "Alexandria"}], "energy_above_that_mixture_meV_per_atom": 36}, "notes_on_the_results": {"notes": ["No moments survive from a start with parallel spins."]}, "run_times": {"relaxation_and_ground_state": ["The learned potential PET-MAD, first guess at the structure, which DFT may not use (16 atoms): 14 s on 4 vCPUs (Intel Xeon).", "r²SCAN single point, 2 runs (16 atoms): 12 s (144 k-points, light settings) and 23 s (48 k-points, spin-polarised) on 4 vCPUs (AMD EPYC).", "r²SCAN single point, 2 runs (16 atoms): 9 s (144 k-points, spin-polarised, light settings) and 21 s (864 k-points) on 16 vCPUs (AMD EPYC).", "r²SCAN relaxation, 2 runs (16 atoms, 5 steps): 13 s (180 k-points) and 33 s (864 k-points) on 16 vCPUs (AMD EPYC).", "r²SCAN single point with band energies (16 atoms, 180 k-points, bands at 154 k-points): 20 s on 16 vCPUs (AMD EPYC).", "Together these used 29 vCPU-minutes."]}}